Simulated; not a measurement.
{"material": "amorphous SiO₂/largely crystalline HfO₂ with an oxide layer of 75% Sr and 25% V", "family": "dipole layers between amorphous silica and largely crystalline hafnia", "design": {"dopant": "V", "codopant": "Sr", "share": 75}, "added_cations_1e14_per_cm2": {"Sr": 5.44, "V": 1.81}, "method": "Learned potentials made this structure. NEP89 quenched the two films, and PET-MAD relaxed them, and then, with every mass set to 25 u, melted the middle of the stack at 5000 K, held it at 3200 K for 4.5 ps, cooled it to 1400 K in 9 ps and then to 100 K, and relaxed it. r²SCAN in our DFT code at 500 eV (PAW, Γ point, dipole correction) then relaxed it for up to 12 steps, towards 0.12 eV/Å. Atoms tagged 0 stayed where the potentials put them, and those tagged 2 moved as one body. The undoped stacks' and crystalline oxides' values were calculated beforehand in our DFT code, with the same PAW files. A threshold shift is the vacuum step of a blank, which is the same stack with a layer of HfO₂, less this stack's.", "check_against_measurements": {"summary": "This method missed its check against measured shifts twice. At first, against the stack with no layer, only three of La, Al, Y, Mg and Sc had the right sign, where four were asked. The blank was brought in after that, and Ti, Ta, Sr and three lanthanides were tried, the last with Y standing in for them in the melt. Differences between layers were then 0.32 V off (root mean square), where 0.25 was allowed and predicting no change gives 0.44. Against the blank, ten of the 11 shifts were too negative, and two of the three measured as positive weren't reproduced. The most negative shift was about twice the largest reported for it, and for the four new elements with negative measured shifts, differences were no better than predicting none. So the check supports a large change's direction, and not its size. Most measured doses are unknown, and two values are inferred from abstracts. The other elements, and the gap, thickness and energy, are unchecked.", "properties": {"threshold shift": {"bar": "missed, with differences between layers 0.32 V off, where 0.25 was allowed and predicting no change gives 0.44, and two of three measured positive shifts not reproduced", "least_change_taken_as_resolved": "0.75 V"}}}, "limits": "There is no silicon channel, gate metal or fixed charge, and the layer was put at the interface by hand. The potentials have no explicit long-range electrostatics. PET-MAD's energies favour large dipoles more than r²SCAN's do, so it probably exaggerates differences between layers. The slab's free faces can set its gap. The melt's height is fixed by an assumed volume for each oxide, which the added thickness mostly repeats.", "zero_of_the_shifts": "The blank only adds HfO₂ to HfO₂, which should shift nothing, yet its vacuum step lies 0.26 ± 0.05 V from that of the stack with no layer, for an unknown cause. So the zero of these shifts is unsure by about that much, and those from the blank were mostly more negative than the measured ones.", "cells": 128, "threshold_shift_V": {"mean": -0.966, "standard_error": 0.083}, "added_thickness_angstrom": {"mean": 2.756, "standard_error": 0.025}, "slab_gap_r2SCAN_plus_HSE06_opening_eV": {"mean": 3.535, "standard_error": 0.067}, "energy_per_cation_from_crystalline_oxide_eV": {"mean": -1.08, "standard_error": 0.032}, "single_cells_shifts_V": [-0.62, -2.38, -0.61, -1.73, -0.55, -0.64, -0.88, -2.14, -0.97, -1.55, -0.88, -1.46, -1.6, -1.13, -0.68, -1.06, -0.99, -1.42, -1.02, -2.56, -1.59, -0.06, -1.32, -1.04, 0.93, -0.64, -2.41, -0.67, -1.48, -1.33, 0.27, -1.13, -0.23, -0.57, -0.8, -1.32, -3.31, 0.38, -1.28, -1.07, -0.22, -0.37, -1.04, -1.56, -2.46, -0.19, 1.36, 1.47, -0.7, 0.94, -0.63, -0.44, -0.14, 0.11, -0.38, 0.62, -0.37, -1.09, -0.98, -3.12, -2.0, -2.03, -1.4, -2.25, -1.08, -0.56, -0.38, -1.11, -0.85, -1.17, 0.07, 0.12, -0.62, -0.87, -0.94, -1.05, -1.55, -1.37, -0.1, -2.51, -1.16, -0.57, -0.72, -1.56, -0.88, 0.25, -0.33, -0.27, -1.46, 0.14, 0.24, 0.13, -1.22, 0.12, -0.7, 0.54, -1.4, -0.97, -0.58, -1.78, -0.78, -2.36, -1.55, -1.35, 0.31, -1.3, -2.18, 0.32, -1.39, -1.31, -4.05, -0.74, -2.03, -2.66, -0.91, -3.15, -1.67, -0.16, 0.73, -0.24, -1.31, -1.57, -0.43, -0.24, -1.27, -1.79, -2.04, -2.02], "report": "Means over 128 cells, each ± its standard error. Learned potentials melted, quenched and relaxed them, and r²SCAN relaxed their middles further.\nThreshold shift from the blank: −0.97 ± 0.08 V. Single cells scatter by 0.94 V, with quartiles of −1.46, −0.98 and −0.37 V.\nThat is a dipole of −0.35 ± 0.03 D for each added cation, counted positive where the hafnia's side is positive.\nFrom the stack with no layer, the shift would be −0.70 ± 0.09 V. The check against measurements didn't settle which zero is better.\nFormal ionic charges on the same atoms, with no electronic screening, would give −0.92 ± 0.34 V from the blank.\nIn 4 of the cells, HSE06 at fixed atoms moves the shift by −0.01 ± 0.02 V. That isn't included.\nMeasured with Sr alone, in other stacks: the most negative of five caps of unknown dose (Kirsch et al., Applied Physics Letters, 2008), whose shifts were 0.25 to 0.6 V in size (Sivasubramani et al., VLSI Symposium 2007).\nNo measured shift was compared for V.\nSr: effective coordination number 5.2, with Sr–O bonds of 2.53 Å. Of its oxygens, 46% also bind Si and 51% Hf. Its depths have a standard deviation of 2.0 Å.\nV: effective coordination number 3.9, with V–O bonds of 1.72 Å. Of its oxygens, 17% also bind Si and 49% Hf. Its depths have a standard deviation of 1.4 Å.\nAgainst the stack with no layer, Si–O–Si bridges change by −0.4 ± 0.2 a cell, and oxygens on just one Si by +1.1 ± 0.3. Against the blank, whose HfO₂ itself opens about two bridges, they change by +1.6 ± 0.2 and −3.0 ± 0.3.\nThickness added to the stack with no layer: +2.76 ± 0.03 Å. The melt was held 2.77 Å taller, by an assumed 38.1 Å³ for each added cation with its oxygen, so this thickness mostly repeats an input.\nGap of the whole slab: 3.54 ± 0.07 eV, against 5.09 in the blank. It is r²SCAN's mean of 2.38 eV, plus the 1.15 eV that HSE06 adds in 4 of the cells.\nIn r²SCAN the highest filled state lies 95% on O, with 27% in the two unmelted outer layers. In r²SCAN the lowest empty state lies 68% on V, 28% on O, with 2% in the two unmelted outer layers. A state's shares are as our DFT code divides it among the atoms, and another division would give other shares.\nEnergy to take in a cation from SrO (space group 225, relaxed in r²SCAN in VASP) and V₂O₅ (space group 59, relaxed in r²SCAN in VASP): −1.08 ± 0.03 eV. It includes what the fast quench leaves in the glass.\nr²SCAN's root mean square force on the melted atoms was 0.26 eV/Å before it relaxed them. The largest force left in a cell has a median of 0.10 eV/Å, and is at most 2.40.", "run_times": ["melt and quench of 2 cells with the learned potential PET-MAD, 64 runs (163 atoms): 2,560 to 5,248 s each on 4 vCPUs (AMD EPYC, Intel Xeon).", "r²SCAN relaxation in our DFT code, 128 runs (163 atoms): 107 to 1,574 s each on 16 vCPUs (AMD EPYC, Intel Xeon).", "HSE06 single point in our DFT code, 4 runs (163 atoms): 439 to 1,027 s each on 16 vCPUs (AMD EPYC, Intel Xeon)."]}